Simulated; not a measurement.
{"formula": "KH2At", "space_group": "P2_1/m", "property": "band gap", "method": {"name": "HSE06, without phonons or spin–orbit coupling, but for the values that name the coupling", "program": "dft", "known_error": "We have no test against measurement on compounds of At, and in our tests on ten ionic halides to which it gave 4 to 6 eV, HSE06 was 1.1 to 2.6 eV narrower than the measured band gap."}, "notes": ["The change that spin–orbit coupling makes to the gap is from HSE06 made self-consistent with it.", "Coordinates of k are in the reciprocal axes of the conventional cell.", "The remaining notes are on the crystal's structure and ground state.", "Nearly all the compounds of At from which the hull is built are copies of like elements' compounds, so a missing competing phase is likelier than usual.", "Spin–orbit coupling, left out unless a result names it, is strong in At. In our r²SCAN tests it raised four astatides' formation energies by 0.2 eV per At atom, lowered KAtF₄'s by as much, and narrowed the astatides' gaps by up to 0.9 eV."], "structure": {"cell": {"a": 4.978, "b": 5.108, "c": 9.49, "beta": 98.06}, "sites": [["K", "2e", 0.2991, 0.25, 0.1826], ["H", "4f", 0.3554, 0.677, 0.5377], ["At", "2e", 0.1961, 0.25, 0.8022]], "relaxed_in": "r²SCAN+rVV10", "starting_structure": "a guess, made by putting other elements into another crystal's structure, with its cell estimated from like compounds, by learned potentials and a fit to DFT's volumes"}, "values": {"band_gap_eV": 4.53, "gap_type": "direct", "valence_top_at": "zone-boundary point k = (0, 0, 0.5)", "conduction_bottom_at": "zone-boundary point k = (0, 0, 0.5)", "least_direct_gap_eV": 4.53, "band_gap_with_spin_orbit_eV": 3.69, "gap_type_with_spin_orbit": "indirect, but nearly direct", "least_direct_gap_with_spin_orbit_eV": 3.7}, "ground_state": {"method": "r²SCAN+rVV10", "program": "dft", "energy_above_hull_meV_per_atom": 39, "band_gap_eV": 4.16, "band_gap_with_spin_orbit_eV": 3.39, "magnetic_order": "none"}, "notes_on_the_results": {"notes": ["The valence bands are as high at Γ, to within 0.01 eV."]}, "run_times": {"this_property": ["HSE06 single point with band energies, 2 runs (8 atoms): 15 s (24 k-points, bands at 4 k-points) and 17 s (18 k-points, bands at 1 k-point) on 16 vCPUs (Intel Xeon).", "HSE06+SOC single point with band energies (8 atoms, 18 k-points, bands at 1 k-point): 2.5 min on 16 vCPUs (Intel Xeon).", "Together these used 49 vCPU-minutes."]}}